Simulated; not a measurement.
{"formula": "LaMg2Ru", "space_group": "Cmcm", "property": "optical response and colour of a metal", "method": {"name": "r²SCAN", "program": "dft", "known_error": "In our tests on 21 metals, its reflectance near 633 nm missed the measured one by 4 percentage points in the median, but by 19 to 28 in copper, TiN and AuAl₂, and in an earlier test by 38 in VN."}, "notes": ["The spectrum is that of independent particles, without local fields or spin–orbit coupling. The free electrons' damping isn't calculated, but taken as 0.1 eV. The transitions between bands are smeared by 0.1 eV, and their lifetimes, which would smooth peaks and dips, are left out.", "A reflectance is a flat surface's at normal incidence, and the colour is that of its mirror reflection in daylight. They and ε are means over polarisations. The film is free-standing and has that mean ε, and the sunlight is AM1.5G. The sphere is far smaller than the wavelength, and a value for a range is a mean over photon energy.", "r²SCAN misplaces the f levels of La, so the transitions from or to them are unreliable.", "The lowest plasmon is taken as the first energy at which ε₁ rises through zero with an ε₂ under 2, or under 5 if that zero is sharp. The strongest peak of energy loss can lie far higher. Over 8 eV ε₁ often grazes zero, so the plasmon can be many eV wide, and another zero could have counted. Its energy hasn't been tested against measurement."], "caution": "The crystal's structure or ground state is in some doubt; see the notes after the results.", "structure": {"cell": {"a": 4.599, "b": 10.319, "c": 7.851}, "sites": [["La", "4c", 0, 0.0455, 0.25], ["Mg", "8f", 0, 0.3374, 0.0528], ["Ru", "4c", 0, 0.813, 0.25]], "relaxed_in": "r²SCAN", "starting_structure": "a calculated one from the Open Quantum Materials Database"}, "values": {"unscreened_plasma_energy_of_free_electrons_eV": 2.99, "least_unscreened_plasma_energy_over_polarisations_eV": 2.54, "polarisation_of_plasmon_and_onset": "along a", "lowest_plasmon_eV": 11.38, "interband_onset_eV": null, "reflectance_percent": {"450 nm": 52, "550 nm": 58, "633 nm": 59, "650 nm": 59}, "permittivity_at_633_nm": {"ε1": -3.2, "ε2": 19}, "interband_ε2": {"0.5 eV": 81, "0.75 eV": 36, "1 eV": 24, "1.25 eV": 26, "1.5 eV": 22, "2 eV": 18, "3 eV": 10, "5 eV": 4.8}, "plasmonic_quality_−ε1/ε2_at_633_nm": 0.17, "colour_CIELAB": {"L*": 81, "a*": -1, "b*": 5, "C*": 5}, "sunlight_absorbed_by_an_opaque_piece_percent": 41, "daylight_through_a_10_nm_film_percent": 27, "width_of_hyperbolic_range_eV": 0.0, "absorption_of_a_small_sphere_in_water_um2_per_um3": {"400 to 700 nm": 22, "700 to 1350 nm": 5.8}, "mean_interband_ε2_from_800_to_2500_nm": 34}, "ground_state": {"method": "r²SCAN", "program": "dft", "energy_above_hull_meV_per_atom": 29, "magnetic_order": "none"}, "notes_on_the_results": {"notes": ["The free electrons' plasma energy is 2.99 eV (3.4 along a, 2.5 along b and 3.0 along c). The plasmon is given for light polarised along a, where the crystal conducts best. With the transitions between bands, the lowest plasmon lies at 11.38 eV, where that polarisation's ε₁ rises through zero and ε₂, with the free electrons' part, is 0.90.", "For light polarised along a, the ε₂ of the transitions between bands is already over 1 at 0.3 eV, the lowest energy that is looked at, so no onset is given. A clear window, in which it stays under 1 just above the plasmon, is looked for only where the plasmon lies under 5 eV.", "At 633 nm, by axis, ε is −11 + 18i along a, 6.4 + 25i along b and −5.2 + 15i along c. Depending on the polarisation, it reflects 66% along a, 54% along b and 57% along c, a contrast of 12 points.", "The absorption of a small sphere of it in water has no strong, clear peak between 0.5 and 5 eV, but rises to 113 μm² per μm³ by 5 eV. The sphere's plasmon needs ε₁ near −3.5 and a small ε₂.", "From 0.85 eV to 2.51 eV, ε₁ is negative for one polarisation and positive for another, and that is the widest of several such stretches. But to count as hyperbolic it has to be larger in size than ε₂ in both, and no such range is 0.05 eV wide. Within that stretch it comes nearest at 1.60 eV, where ε is −10 + 22i along a, 11 + 23i along b and −4.1 + 16i along c.", "The remaining notes are on the crystal's structure and ground state.", "The crystal lies 29 meV per atom above another structure of this formula, one built by analogy with a form of Ca₂LaRu, in space group Pnma."]}, "run_times": {"this_property": ["r²SCAN single point with independent-particle optics (8 atoms, 400 k-points, 87 empty bands): 26 min on 4 vCPUs (AMD EPYC)."]}}